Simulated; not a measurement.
{"material": "ErGa₃ on InAlP₂(110)", "family": "metallic compounds on III–V and II–VI semiconductors", "design": {"semiconductor": "InAlP2", "face": "(110)", "contact": "ErGa3"}, "name": "ErGa₃ on InAlP₂(110)", "semiconductor": "InAlP2", "semiconductor_face": "(110)", "contact": "ErGa3", "contact_structure": "relaxed from COD 1525486", "contact_space_group": "Pm-3m", "spin": "none, so any magnetic order is left out", "terminating_element": null, "segregated_element": null, "method": "Periodic cells of alternating semiconductor and contact, each with two interfaces and its own orientation of the contact, which takes the strain. The learned potential PET-MAD chose each cell's endings and arrangement. Our DFT code then relaxed all but the semiconductor's middle in r²SCAN (PAW, 480 eV). A barrier joins r²SCAN's Fermi level to the bulk's HSE06 band edges through the electrostatic potential in that middle, with spin–orbit coupling in the valence edge. It and the interface energy are means of the cell's two interfaces. The interface energy is against the bulk semiconductor and the strained contact, whose strain energy is the learned potential's, at the chemical potentials given, which are in the middle of any range that is left free, and against the pure element for any added atoms. That with no reservoir has each cell at the potentials that favour it least, of those that the two crystals allow with the difference between the two mixed elements held as given. A relaxation has settled once its forces are under 0.12 eV/Å and the next step promises under 0.03 eV, or once they are under 0.35 eV/Å and two steps have gained under 0.03 eV.", "check_against_measurements": {"summary": "This method failed its comparison with measurements on such contacts. Against 47 published barriers of cleanly laid contacts on III–V crystals, nearly all pure metals and two on an antimony-covered face, it was 0.30 eV off (root mean square), and 0.19 eV too low on average. The difference between two contacts on one crystal was 0.22 eV off, which is worse than the 0.17 eV of predicting none, though the difference between two semiconductors under one metal did beat that. These compounds, the ordered alloys and interface energies are unchecked. So these values are this method's, and aren't known to be a real contact's.", "properties": {}}, "known_limit": "Where our DFT code holds a lanthanide's 4f shell in the core, it uses pslibrary's PAW files with an added f projector. That projector was set by agreement with VASP, so a repeat in VASP isn't wholly independent.", "notes": ["the 4f electrons of Er are held in the core, as for a trivalent atom", "every interface is clean and at 0 K; the search lets the outer 3 to 4 Å of each crystal mix, which for a reactive metal can take up most or all of the contact, as that may be only 11 Å thick", "the search is short and can miss the lowest arrangement, and the barriers have no image lowering or band bending", "the k-mesh is shifted to leave out the zone's centre, so states at a band's very edge aren't sampled; a negative barrier means that the Fermi level lies in the band, and its size is rough", "VASP supplied the band edges' small steps from the k-mesh to the true extrema, and the spin–orbit shift", "the learned potential was given Y in place of Er", "the two mixed elements' chemical potentials differ as the energies of formation of InP and AlP do, or as nearly as the contact allows", "InAlP₂ is an ordered crystal, which stands for the alloy with equal parts"], "caution": "Some of these results are doubtful; see the notes after them.", "electron_barrier_eV": 0.98, "hole_barrier_eV": 1.25, "hse06_band_gap_eV": 2.23, "interface_energy_J_per_m2": 0.09, "interface_energy_with_no_reservoir_J_per_m2": 0.73, "values_are": "means over the cells", "cells_without_a_result": 0, "barrier_standard_error_eV": 0.08, "barrier_standard_error_is": "from the 0.14 eV by which such a contact's cells usually scatter", "chemical_potentials_against_the_elements_eV": {"In": -0.36, "Al": -1.1, "P": -0.36, "Er": -1.09, "Ga": -0.36}, "cells": [{"contact_face": "(100)", "contact_strains_percent": [1.2, -4.2], "area_angstrom2": 68.5, "formula": "Al18Er16Ga37In18P39", "electron_barrier_eV": 1.03, "hole_barrier_eV": 1.2, "interface_energy_J_per_m2": 0.22, "k_mesh": [6, 2, 1], "largest_force_eV_per_angstrom": 0.073, "relaxation_settled": true, "thickest_mixed_layer_angstrom": 0.8, "contact_atoms": 53, "contact_atoms_over_3.6_angstrom_from_the_semiconductors": 36, "structure_from_the_learned_potential": {"lattice_angstrom": [[0.0, 5.692, 0.0], [-12.035, 0.0, 0.0], [-1.655, 2.566, 41.058]], "species": ["Ga", "Ga", "Ga", "Ga", "Ga", "Ga", "Ga", "Ga", "Ga", "Ga", "Er", "Er", "Er", "P", "Er", "In", "In", "P", "P", "P", "P", "P", "P", "Al", "Al", "Al", "In", "In", "In", "P", "P", "P", "Al", "P", "Al", "P", "Al", "P", "In", "In", "In", "P", "P", "P", "Al", "P", "Al", "P", "Al", "P", "In", "In", "In", "P", "P", "P", "Al", "P", "Al", "P", "Al", "P", "In", "In", "In", "P", "P", "P", "Al", "P", "Al", "P", "Al", "P", "P", "P", "P", "In", "In", "In", "Al", "Al", "P", "Al", "P", "P", "In", "P", "P", "Ga", "Er", "Er", "Er", "Er", "Ga", "Ga", "Ga", "Ga", "Ga", "Ga", "Ga", "Ga", "Ga", "Ga", "Ga", "Ga", "Ga", "Ga", "Er", "Er", "Er", "Er", "Ga", "Ga", "Ga", "Ga", "Ga", "Ga", "Ga", "Ga", "Ga", "Ga", "Ga", "Ga", "Er", "Er", "Er", "Er"], "cartesian_positions_angstrom": [[-6.63, 1.018, -16.504], [-9.382, 4.124, -16.515], [-6.626, 4.128, -16.51], [-9.374, 1.023, -16.511], [-3.305, 4.087, -16.108], [-0.679, 4.083, -16.108], [-0.686, 1.035, -16.112], [-3.289, 1.037, -16.106], [-10.958, 2.549, -14.824], [-5.053, 2.553, -14.816], [-8.008, 2.595, -14.303], [-10.751, 5.432, -14.073], [-5.268, 5.436, -14.065], [-8.011, 5.418, -13.56], [-1.995, 2.71, -13.003], [-10.348, 2.748, -12.004], [-5.68, 2.745, -11.998], [-3.794, 4.454, -11.956], [-0.197, 4.465, -11.962], [-8.014, 4.131, -11.775], [-1.998, 1.434, -10.291], [-5.963, 1.205, -10.022], [-10.068, 1.21, -10.022], [-3.869, 5.692, -9.972], [-0.127, 5.694, -9.972], [-8.019, 5.668, -9.944], [-2.002, 2.778, -8.119], [-5.983, 2.842, -8.037], [-10.056, 2.844, -8.037], [-3.972, 4.381, -7.996], [-0.03, 4.383, -7.996], [-8.019, 4.365, -7.985], [-8.024, 0.0, -6.018], [-10.03, 1.294, -6.018], [-4.012, 0.0, -6.018], [-6.018, 1.294, -6.018], [-12.035, 0.0, -6.018], [-2.006, 1.294, -6.018], [-10.03, 2.846, -4.012], [-6.018, 2.846, -4.012], [-2.006, 2.846, -4.012], [-8.024, 4.398, -4.012], [-4.012, 4.398, -4.012], [-12.035, 4.398, -4.012], [-8.024, 0.0, -2.006], [-10.03, 1.294, -2.006], [-4.012, 0.0, -2.006], [-6.018, 1.294, -2.006], [-12.035, 0.0, -2.006], [-2.006, 1.294, -2.006], [-10.03, 2.846, 0.0], [-6.018, 2.846, 0.0], [-2.006, 2.846, 0.0], [-8.024, 4.398, 0.0], [-4.012, 4.398, 0.0], [-12.035, 4.398, 0.0], [-8.024, 0.0, 2.006], [-10.03, 1.294, 2.006], [-4.012, 0.0, 2.006], [-6.018, 1.294, 2.006], [-12.035, 0.0, 2.006], [-2.006, 1.294, 2.006], [-10.03, 2.846, 4.012], [-6.018, 2.846, 4.012], [-2.006, 2.846, 4.012], [-8.024, 4.398, 4.012], [-4.012, 4.398, 4.012], [-12.035, 4.398, 4.012], [-8.024, 0.0, 6.018], [-10.03, 1.294, 6.018], [-4.012, 0.0, 6.018], [-6.018, 1.294, 6.018], [-12.035, 0.0, 6.018], [-2.006, 1.294, 6.018], [-4.041, 4.318, 7.899], [-8.006, 4.374, 7.997], [-12.035, 4.445, 8.099], [-1.976, 2.859, 7.996], [-10.041, 2.832, 8.094], [-6.05, 2.754, 8.106], [-3.988, 5.561, 9.876], [-7.983, 5.669, 9.981], [-2.109, 1.386, 10.085], [-0.037, 5.73, 10.156], [-9.991, 1.301, 10.179], [-5.897, 1.276, 10.271], [-3.791, 3.028, 11.212], [-7.88, 4.143, 11.778], [-0.547, 5.036, 12.338], [-9.568, 2.412, 12.392], [-6.482, 2.187, 13.098], [-0.544, 2.286, 13.098], [-9.948, 5.25, 13.324], [-3.287, 5.235, 13.282], [-6.802, 5.048, 13.827], [-3.466, 2.37, 13.824], [-8.24, 0.989, 15.427], [-8.247, 3.576, 15.487], [-5.09, 3.702, 15.449], [-11.128, 3.639, 15.564], [-1.991, 3.725, 15.559], [-4.932, 0.983, 15.566], [-11.128, 1.011, 15.613], [-2.007, 0.908, 15.582], [-3.645, 2.269, 18.523], [-0.539, 5.165, 17.425], [-9.679, 2.288, 18.505], [-6.674, 5.118, 17.205], [-3.629, 5.115, 17.774], [-0.655, 2.318, 17.916], [-9.607, 5.136, 17.772], [-6.622, 2.265, 17.786], [-2.038, 0.727, 20.127], [-11.304, 3.84, 20.112], [-7.979, 0.741, 20.071], [-5.266, 3.837, 20.095], [-5.251, 0.721, 20.104], [-2.034, 3.852, 20.146], [-11.306, 0.736, 20.102], [-7.977, 3.825, 20.068], [-3.65, 2.284, 21.683], [-0.715, 5.122, 23.17], [-9.64, 2.286, 21.722], [-6.571, 5.124, 23.187], [-3.648, 5.126, 22.514], [-0.693, 2.278, 22.382], [-9.645, 5.134, 22.33], [-6.586, 2.28, 22.375]]}, "structure_relaxed_in_r2scan": {"lattice_angstrom": [[0.0, 5.692, 0.0], [-12.035, 0.0, 0.0], [-1.629, 2.604, 40.762]], "species": ["Ga", "Ga", "Ga", "Ga", "Ga", "Ga", "Ga", "Ga", "Ga", "Ga", "Er", "Er", "Er", "P", "Er", "In", "In", "P", "P", "P", "P", "P", "P", "Al", "Al", "Al", "In", "In", "In", "P", "P", "P", "Al", "P", "Al", "P", "Al", "P", "In", "In", "In", "P", "P", "P", "Al", "P", "Al", "P", "Al", "P", "In", "In", "In", "P", "P", "P", "Al", "P", "Al", "P", "Al", "P", "In", "In", "In", "P", "P", "P", "Al", "P", "Al", "P", "Al", "P", "P", "P", "P", "In", "In", "In", "Al", "Al", "P", "Al", "P", "P", "In", "P", "P", "Ga", "Er", "Er", "Er", "Er", "Ga", "Ga", "Ga", "Ga", "Ga", "Ga", "Ga", "Ga", "Ga", "Ga", "Ga", "Ga", "Ga", "Ga", "Er", "Er", "Er", "Er", "Ga", "Ga", "Ga", "Ga", "Ga", "Ga", "Ga", "Ga", "Ga", "Ga", "Ga", "Ga", "Er", "Er", "Er", "Er"], "cartesian_positions_angstrom": [[-6.629, 1.028, -16.464], [-9.423, 4.105, -16.471], [-6.619, 4.105, -16.468], [-9.397, 1.024, -16.457], [-3.306, 4.063, -16.09], [-0.685, 4.069, -16.111], [-0.693, 0.989, -16.105], [-3.283, 0.978, -16.072], [-11.024, 2.513, -14.808], [-4.964, 2.501, -14.774], [-8.008, 2.621, -14.332], [-10.713, 5.412, -14.086], [-5.319, 5.4, -14.093], [-8.02, 5.421, -13.581], [-2.018, 2.771, -12.828], [-10.322, 2.71, -12.042], [-5.709, 2.705, -12.032], [-3.862, 4.478, -11.953], [-0.151, 4.473, -11.971], [-8.016, 4.102, -11.81], [-2.004, 1.436, -10.275], [-5.984, 1.214, -10.02], [-10.06, 1.213, -10.03], [-3.9, 5.704, -9.972], [-0.109, 5.701, -9.984], [-8.021, 5.638, -9.962], [-2.003, 2.797, -8.111], [-5.994, 2.84, -8.043], [-10.053, 2.837, -8.047], [-3.983, 4.386, -7.997], [-0.025, 4.388, -8.002], [-8.025, 4.362, -7.981], [-8.024, 0.0, -6.018], [-10.03, 1.294, -6.018], [-4.012, 0.0, -6.018], [-6.018, 1.294, -6.018], [-12.035, 0.0, -6.018], [-2.006, 1.294, -6.018], [-10.03, 2.846, -4.012], [-6.018, 2.846, -4.012], [-2.006, 2.846, -4.012], [-8.024, 4.398, -4.012], [-4.012, 4.398, -4.012], [-12.035, 4.398, -4.012], [-8.024, 0.0, -2.006], [-10.03, 1.294, -2.006], [-4.012, 0.0, -2.006], [-6.018, 1.294, -2.006], [-12.035, 0.0, -2.006], [-2.006, 1.294, -2.006], [-10.03, 2.846, 0.0], [-6.018, 2.846, 0.0], [-2.006, 2.846, 0.0], [-8.024, 4.398, 0.0], [-4.012, 4.398, 0.0], [-12.035, 4.398, 0.0], [-8.024, 0.0, 2.006], [-10.03, 1.294, 2.006], [-4.012, 0.0, 2.006], [-6.018, 1.294, 2.006], [-12.035, 0.0, 2.006], [-2.006, 1.294, 2.006], [-10.03, 2.846, 4.012], [-6.018, 2.846, 4.012], [-2.006, 2.846, 4.012], [-8.024, 4.398, 4.012], [-4.012, 4.398, 4.012], [-12.035, 4.398, 4.012], [-8.024, 0.0, 6.018], [-10.03, 1.294, 6.018], [-4.012, 0.0, 6.018], [-6.018, 1.294, 6.018], [-12.035, 0.0, 6.018], [-2.006, 1.294, 6.018], [-4.062, 4.327, 7.929], [-7.988, 4.352, 8.002], [-12.034, 4.452, 8.105], [-1.987, 2.877, 7.981], [-10.041, 2.837, 8.091], [-6.035, 2.714, 8.15], [-3.994, 5.604, 9.895], [-7.958, 5.619, 10.008], [-2.106, 1.378, 10.027], [-0.058, 5.742, 10.178], [-9.963, 1.249, 10.12], [-5.913, 1.275, 10.359], [-3.589, 3.084, 11.26], [-7.986, 4.105, 11.838], [-0.572, 5.034, 12.359], [-9.739, 2.42, 12.222], [-6.422, 2.25, 13.14], [-0.51, 2.307, 13.384], [-10.04, 5.239, 13.359], [-3.249, 5.216, 13.443], [-6.865, 5.107, 13.873], [-3.5, 2.347, 13.872], [-8.313, 1.046, 15.412], [-8.268, 3.601, 15.515], [-5.033, 3.715, 15.515], [-11.04, 3.628, 15.64], [-2.04, 3.692, 15.656], [-4.956, 0.981, 15.598], [-11.09, 1.009, 15.622], [-2.022, 0.956, 15.666], [-3.65, 2.305, 18.393], [-0.506, 5.163, 17.307], [-9.674, 2.313, 18.402], [-6.687, 5.153, 17.073], [-3.634, 5.153, 17.766], [-0.64, 2.329, 17.913], [-9.586, 5.16, 17.747], [-6.643, 2.29, 17.786], [-2.038, 0.762, 20.032], [-11.249, 3.851, 20.016], [-8.035, 0.764, 19.982], [-5.259, 3.85, 19.99], [-5.256, 0.753, 20.007], [-2.042, 3.857, 20.033], [-11.238, 0.775, 20.005], [-8.026, 3.836, 19.988], [-3.648, 2.304, 21.572], [-0.731, 5.145, 22.952], [-9.62, 2.302, 21.651], [-6.517, 5.14, 22.978], [-3.638, 5.14, 22.313], [-0.667, 2.306, 22.166], [-9.649, 5.16, 22.174], [-6.59, 2.298, 22.169]]}}, {"contact_face": "(110)", "contact_strains_percent": [-4.2, -4.5], "area_angstrom2": 45.7, "formula": "Al12Er11Ga26In11P26", "electron_barrier_eV": 0.93, "hole_barrier_eV": 1.3, "interface_energy_J_per_m2": -0.05, "rough_electron_barriers_at_the_semiconductors_upper_and_lower_faces_from_the_field_in_its_middle_eV": [1.17, 0.69], "k_mesh": [4, 4, 1], "largest_force_eV_per_angstrom": 0.052, "relaxation_settled": true, "thickest_mixed_layer_angstrom": 2.0, "contact_atoms": 37, "contact_atoms_over_3.6_angstrom_from_the_semiconductors": 22, "structure_from_the_learned_potential": {"lattice_angstrom": [[4.012, 5.692, 0.0], [-4.012, 5.692, 0.0], [-0.076, -1.183, 40.034]], "species": ["Ga", "Ga", "Er", "Er", "Ga", "Ga", "Ga", "Ga", "Er", "Er", "Ga", "Ga", "P", "P", "P", "P", "Al", "Al", "In", "In", "P", "P", "Al", "P", "Al", "P", "In", "In", "P", "P", "Al", "P", "Al", "P", "In", "In", "P", "P", "Al", "P", "Al", "P", "In", "In", "P", "P", "Al", "P", "Al", "P", "P", "P", "In", "In", "Al", "Al", "P", "P", "Ga", "P", "P", "Er", "Er", "In", "Er", "Ga", "Ga", "Ga", "Ga", "Ga", "Er", "Er", "Ga", "Ga", "Ga", "Ga", "Ga", "Ga", "Ga", "Ga", "Er", "Er", "Ga", "Ga", "Ga", "Ga"], "cartesian_positions_angstrom": [[-1.871, 5.797, -16.332], [1.907, 5.798, -16.328], [2.026, 8.611, -16.287], [-1.99, 8.612, -16.29], [0.02, 10.551, -15.211], [0.02, 4.522, -15.011], [0.016, 7.185, -14.696], [0.018, 2.099, -13.965], [-2.021, 5.694, -13.173], [2.056, 5.694, -13.172], [-2.034, 8.441, -12.136], [2.069, 8.444, -12.129], [0.016, 9.816, -11.832], [0.016, 4.22, -11.734], [-2.014, 6.97, -10.187], [2.031, 6.969, -10.186], [0.009, 11.3, -9.994], [0.008, 5.688, -9.936], [-2.009, 8.511, -8.069], [2.02, 8.512, -8.069], [0.006, 10.059, -7.99], [0.006, 4.384, -7.974], [-4.012, 5.692, -6.018], [-2.006, 6.986, -6.018], [0.0, 5.692, -6.018], [2.006, 6.986, -6.018], [2.006, 2.846, -4.012], [-2.006, 2.846, -4.012], [0.0, 10.09, -4.012], [0.0, 4.398, -4.012], [-4.012, 5.692, -2.006], [-2.006, 6.986, -2.006], [0.0, 5.692, -2.006], [2.006, 6.986, -2.006], [2.006, 2.846, 0.0], [-2.006, 2.846, 0.0], [0.0, 10.09, 0.0], [0.0, 4.398, 0.0], [-4.012, 5.692, 2.006], [-2.006, 6.986, 2.006], [0.0, 5.692, 2.006], [2.006, 6.986, 2.006], [2.006, 2.846, 4.012], [-2.006, 2.846, 4.012], [0.0, 10.09, 4.012], [0.0, 4.398, 4.012], [-4.012, 5.692, 6.018], [-2.006, 6.986, 6.018], [0.0, 5.692, 6.018], [2.006, 6.986, 6.018], [-0.025, 10.026, 7.962], [0.01, 4.405, 8.021], [2.028, 8.526, 8.045], [-2.044, 8.485, 8.092], [0.09, 11.31, 9.913], [-0.072, 5.653, 10.06], [2.011, 6.966, 10.11], [-2.009, 7.023, 10.14], [1.891, 8.609, 11.79], [-0.074, 4.256, 11.964], [0.094, 10.158, 11.995], [0.576, 1.629, 12.517], [1.977, 4.625, 13.94], [-0.589, 7.441, 14.089], [-1.982, 4.591, 14.18], [2.17, 7.45, 14.262], [-0.015, 0.488, 15.589], [0.034, 3.056, 15.646], [-0.088, 9.282, 16.086], [-0.032, 5.656, 16.14], [1.91, 7.484, 17.399], [-2.029, 7.462, 17.414], [1.982, 4.645, 17.445], [-2.095, 4.626, 17.458], [-0.056, 8.912, 18.995], [-0.058, 3.25, 18.861], [-0.053, 6.098, 19.069], [-0.064, 0.401, 18.986], [-2.054, 7.468, 20.577], [1.942, 7.468, 20.572], [-2.054, 4.618, 20.539], [1.937, 4.613, 20.542], [-0.058, 6.043, 22.139], [-0.059, 0.469, 21.969], [-0.06, 3.23, 22.2], [-0.057, 8.86, 22.093]]}, "structure_relaxed_in_r2scan": {"lattice_angstrom": [[4.012, 5.692, 0.0], [-4.012, 5.692, 0.0], [-0.006, -1.247, 39.476]], "species": ["Ga", "Ga", "Er", "Er", "Ga", "Ga", "Ga", "Ga", "Er", "Er", "Ga", "Ga", "P", "P", "P", "P", "Al", "Al", "In", "In", "P", "P", "Al", "P", "Al", "P", "In", "In", "P", "P", "Al", "P", "Al", "P", "In", "In", "P", "P", "Al", "P", "Al", "P", "In", "In", "P", "P", "Al", "P", "Al", "P", "P", "P", "In", "In", "Al", "Al", "P", "P", "Ga", "P", "P", "Er", "Er", "In", "Er", "Ga", "Ga", "Ga", "Ga", "Ga", "Er", "Er", "Ga", "Ga", "Ga", "Ga", "Ga", "Ga", "Ga", "Ga", "Er", "Er", "Ga", "Ga", "Ga", "Ga"], "cartesian_positions_angstrom": [[-2.031, 5.888, -15.982], [2.038, 5.89, -16.001], [2.004, 8.676, -16.111], [-2.01, 8.68, -16.091], [-0.002, 10.235, -14.836], [0.004, 4.599, -14.89], [0.008, 7.515, -14.124], [-0.008, 1.802, -14.153], [-1.998, 5.667, -13.019], [2.002, 5.663, -13.021], [-2.007, 8.42, -12.134], [2.0, 8.415, -12.129], [0.002, 9.826, -11.714], [0.002, 4.131, -11.719], [-2.002, 6.966, -10.152], [2.011, 6.967, -10.148], [0.005, 11.344, -9.952], [0.005, 5.651, -9.96], [-2.004, 8.508, -8.074], [2.008, 8.51, -8.073], [0.001, 10.064, -7.971], [0.002, 4.374, -7.976], [-4.012, 5.692, -6.018], [-2.006, 6.986, -6.018], [0.0, 5.692, -6.018], [2.006, 6.986, -6.018], [2.006, 2.846, -4.012], [-2.006, 2.846, -4.012], [0.0, 10.09, -4.012], [0.0, 4.398, -4.012], [-4.012, 5.692, -2.006], [-2.006, 6.986, -2.006], [0.0, 5.692, -2.006], [2.006, 6.986, -2.006], [2.006, 2.846, 0.0], [-2.006, 2.846, 0.0], [0.0, 10.09, 0.0], [0.0, 4.398, 0.0], [-4.012, 5.692, 2.006], [-2.006, 6.986, 2.006], [0.0, 5.692, 2.006], [2.006, 6.986, 2.006], [2.006, 2.846, 4.012], [-2.006, 2.846, 4.012], [0.0, 10.09, 4.012], [0.0, 4.398, 4.012], [-4.012, 5.692, 6.018], [-2.006, 6.986, 6.018], [0.0, 5.692, 6.018], [2.006, 6.986, 6.018], [-0.031, 10.019, 7.944], [0.006, 4.409, 8.016], [2.026, 8.528, 8.045], [-2.049, 8.485, 8.098], [0.086, 11.315, 9.881], [-0.078, 5.659, 10.05], [2.009, 6.972, 10.097], [-2.03, 7.018, 10.143], [1.862, 8.643, 11.751], [-0.056, 4.245, 11.932], [0.088, 10.207, 11.974], [0.468, 1.623, 12.492], [1.978, 4.605, 13.909], [-0.621, 7.431, 13.702], [-1.942, 4.63, 14.113], [2.076, 7.46, 14.249], [0.02, 0.439, 15.55], [0.045, 3.129, 15.61], [-0.006, 9.098, 15.827], [0.032, 5.856, 15.91], [1.99, 7.487, 17.324], [-2.004, 7.467, 17.267], [2.041, 4.621, 17.134], [-2.032, 4.649, 17.192], [-0.016, 8.964, 18.745], [-0.008, 3.275, 18.695], [-0.015, 6.07, 18.847], [-0.005, 0.385, 18.829], [-2.017, 7.475, 20.333], [1.996, 7.469, 20.337], [-2.013, 4.614, 20.307], [1.996, 4.614, 20.31], [-0.011, 6.019, 21.853], [-0.01, 0.329, 21.837], [-0.016, 3.162, 21.825], [-0.012, 8.866, 21.844]]}}, {"contact_face": "(110)", "contact_strains_percent": [-4.2, -4.5], "area_angstrom2": 68.5, "formula": "Al18Er16Ga38In15P39", "electron_barrier_eV": 0.99, "hole_barrier_eV": 1.24, "interface_energy_J_per_m2": 0.11, "k_mesh": [4, 4, 1], "largest_force_eV_per_angstrom": 0.097, "relaxation_settled": true, "thickest_mixed_layer_angstrom": 0.3, "contact_atoms": 54, "contact_atoms_over_3.6_angstrom_from_the_semiconductors": 37, "structure_from_the_learned_potential": {"lattice_angstrom": [[4.012, 5.692, 0.0], [-8.024, 5.692, 0.0], [2.392, -2.424, 39.434]], "species": ["Ga", "Ga", "Ga", "Er", "Er", "Er", "Ga", "Ga", "Ga", "Ga", "Ga", "Ga", "Ga", "Er", "Er", "Er", "Er", "P", "Ga", "Ga", "P", "P", "P", "P", "P", "Al", "Al", "Al", "In", "In", "In", "P", "P", "P", "Al", "P", "Al", "P", "Al", "P", "In", "In", "In", "P", "P", "P", "Al", "P", "Al", "P", "Al", "P", "In", "In", "In", "P", "P", "P", "Al", "P", "Al", "P", "Al", "P", "In", "In", "In", "P", "P", "P", "Al", "P", "Al", "P", "Al", "P", "P", "P", "P", "In", "In", "In", "Al", "P", "Al", "Al", "P", "P", "P", "P", "Ga", "P", "Er", "Er", "Er", "Ga", "Ga", "Ga", "Ga", "Ga", "Ga", "Ga", "Ga", "Ga", "Er", "Er", "Er", "Ga", "Ga", "Ga", "Ga", "Ga", "Ga", "Ga", "Ga", "Ga", "Ga", "Er", "Er", "Er", "Ga", "Ga", "Ga", "Ga", "Ga", "Ga"], "cartesian_positions_angstrom": [[2.78, 5.912, -17.143], [-3.887, 7.622, -16.994], [-2.443, 3.736, -16.939], [-6.529, 6.578, -17.058], [-1.226, 8.598, -16.864], [0.309, 4.609, -16.729], [-2.028, 6.049, -15.683], [-4.233, 9.925, -15.539], [1.16, 7.297, -15.503], [-4.415, 5.318, -15.553], [-0.436, 1.473, -14.852], [1.591, 2.861, -14.562], [-0.727, 7.103, -13.872], [-3.718, 7.614, -13.785], [-2.021, 3.879, -13.649], [-6.424, 5.42, -13.411], [1.894, 5.664, -12.854], [-4.074, 4.724, -12.029], [-1.505, 8.514, -11.904], [-6.17, 8.358, -11.929], [-4.062, 9.686, -11.741], [-0.043, 4.111, -11.769], [2.006, 6.967, -10.314], [-6.098, 6.934, -10.044], [-1.886, 7.073, -10.053], [-3.974, 5.801, -9.973], [-4.098, 11.272, -9.943], [0.059, 5.628, -9.958], [-2.003, 2.757, -8.163], [-6.065, 8.526, -8.025], [-1.964, 8.579, -8.006], [-3.951, 4.419, -8.032], [-0.035, 4.362, -7.972], [-4.03, 10.035, -7.947], [-4.012, 5.692, -6.018], [-2.006, 6.986, -6.018], [-8.024, 5.692, -6.018], [-6.018, 6.986, -6.018], [0.0, 5.692, -6.018], [2.006, 6.986, -6.018], [-2.006, 8.538, -4.012], [2.006, 2.846, -4.012], [-2.006, 2.846, -4.012], [-4.012, 4.398, -4.012], [-4.012, 10.09, -4.012], [0.0, 4.398, -4.012], [-4.012, 5.692, -2.006], [-2.006, 6.986, -2.006], [-8.024, 5.692, -2.006], [-6.018, 6.986, -2.006], [0.0, 5.692, -2.006], [2.006, 6.986, -2.006], [-2.006, 8.538, 0.0], [2.006, 2.846, 0.0], [-2.006, 2.846, 0.0], [-4.012, 4.398, 0.0], [-4.012, 10.09, 0.0], [0.0, 4.398, 0.0], [-4.012, 5.692, 2.006], [-2.006, 6.986, 2.006], [-8.024, 5.692, 2.006], [-6.018, 6.986, 2.006], [0.0, 5.692, 2.006], [2.006, 6.986, 2.006], [-2.006, 8.538, 4.012], [2.006, 2.846, 4.012], [-2.006, 2.846, 4.012], [-4.012, 4.398, 4.012], [-4.012, 10.09, 4.012], [0.0, 4.398, 4.012], [-4.012, 5.692, 6.018], [-2.006, 6.986, 6.018], [-8.024, 5.692, 6.018], [-6.018, 6.986, 6.018], [0.0, 5.692, 6.018], [2.006, 6.986, 6.018], [-3.983, 9.979, 7.93], [-4.013, 4.358, 7.979], [-0.046, 4.441, 8.03], [-6.086, 8.594, 7.953], [-2.012, 2.823, 8.087], [-1.955, 8.425, 8.177], [3.848, 5.721, 9.75], [-6.08, 6.944, 9.847], [-4.015, 5.697, 9.929], [0.096, 5.692, 10.061], [1.994, 7.1, 10.193], [-1.985, 6.976, 10.404], [-4.322, 10.111, 11.741], [0.248, 3.949, 11.81], [-5.758, 8.285, 11.748], [-4.307, 4.449, 11.872], [-0.457, 1.455, 12.628], [-1.908, 5.202, 12.808], [-2.355, 8.814, 12.902], [-5.024, 6.287, 13.237], [-4.909, 10.307, 14.197], [0.587, 3.975, 14.28], [-2.373, 2.766, 14.426], [-0.704, 7.388, 14.814], [-3.175, 6.733, 14.946], [-6.695, 5.519, 15.002], [-0.22, 1.779, 15.694], [-1.357, 5.042, 15.95], [-5.506, 8.009, 16.117], [-4.166, 4.291, 16.207], [1.358, 6.052, 16.25], [-2.795, 8.925, 16.197], [-4.778, 10.312, 17.841], [-1.942, 2.866, 17.515], [-3.48, 6.587, 17.815], [0.654, 3.724, 17.87], [-0.767, 7.498, 17.687], [-6.149, 5.684, 17.816], [1.211, 6.106, 19.314], [-4.111, 4.22, 19.23], [-5.455, 7.993, 19.304], [-1.438, 5.114, 19.311], [-2.752, 8.951, 19.307], [-0.148, 1.366, 19.362], [0.67, 3.744, 20.957], [-0.649, 7.532, 20.72], [-6.088, 5.695, 20.88], [-1.941, 2.808, 21.111], [-3.438, 6.566, 20.881], [-4.849, 10.327, 20.899]]}, "structure_relaxed_in_r2scan": {"lattice_angstrom": [[4.012, 5.692, 0.0], [-8.024, 5.692, 0.0], [2.316, -2.327, 39.206]], "species": ["Ga", "Ga", "Ga", "Er", "Er", "Er", "Ga", "Ga", "Ga", "Ga", "Ga", "Ga", "Ga", "Er", "Er", "Er", "Er", "P", "Ga", "Ga", "P", "P", "P", "P", "P", "Al", "Al", "Al", "In", "In", "In", "P", "P", "P", "Al", "P", "Al", "P", "Al", "P", "In", "In", "In", "P", "P", "P", "Al", "P", "Al", "P", "Al", "P", "In", "In", "In", "P", "P", "P", "Al", "P", "Al", "P", "Al", "P", "In", "In", "In", "P", "P", "P", "Al", "P", "Al", "P", "Al", "P", "P", "P", "P", "In", "In", "In", "Al", "P", "Al", "Al", "P", "P", "P", "P", "Ga", "P", "Er", "Er", "Er", "Ga", "Ga", "Ga", "Ga", "Ga", "Ga", "Ga", "Ga", "Ga", "Er", "Er", "Er", "Ga", "Ga", "Ga", "Ga", "Ga", "Ga", "Ga", "Ga", "Ga", "Ga", "Er", "Er", "Er", "Ga", "Ga", "Ga", "Ga", "Ga", "Ga"], "cartesian_positions_angstrom": [[2.822, 5.805, -17.072], [-3.866, 7.508, -16.929], [-2.45, 3.728, -16.875], [-6.513, 6.542, -16.957], [-1.218, 8.537, -16.833], [0.307, 4.561, -16.712], [-2.032, 6.002, -15.622], [-4.226, 9.75, -15.496], [1.128, 7.245, -15.506], [-4.416, 5.242, -15.514], [-0.467, 1.453, -14.828], [1.55, 2.858, -14.49], [-0.684, 6.927, -13.833], [-3.708, 7.508, -13.665], [-1.996, 3.857, -13.662], [-6.483, 5.376, -13.414], [1.849, 5.683, -12.736], [-4.082, 4.795, -12.12], [-1.443, 8.503, -12.023], [-6.199, 8.369, -11.876], [-4.15, 9.746, -11.752], [-0.073, 4.106, -11.743], [1.989, 6.972, -10.27], [-6.093, 6.927, -10.02], [-1.899, 7.11, -10.104], [-3.964, 5.803, -10.014], [-4.105, 11.282, -9.932], [0.019, 5.642, -9.951], [-2.015, 2.766, -8.145], [-6.063, 8.526, -8.029], [-1.96, 8.567, -8.029], [-3.959, 4.43, -8.048], [-0.037, 4.364, -7.968], [-4.025, 10.032, -7.946], [-4.012, 5.692, -6.018], [-2.006, 6.986, -6.018], [-8.024, 5.692, -6.018], [-6.018, 6.986, -6.018], [0.0, 5.692, -6.018], [2.006, 6.986, -6.018], [-2.006, 8.538, -4.012], [2.006, 2.846, -4.012], [-2.006, 2.846, -4.012], [-4.012, 4.398, -4.012], [-4.012, 10.09, -4.012], [0.0, 4.398, -4.012], [-4.012, 5.692, -2.006], [-2.006, 6.986, -2.006], [-8.024, 5.692, -2.006], [-6.018, 6.986, -2.006], [0.0, 5.692, -2.006], [2.006, 6.986, -2.006], [-2.006, 8.538, 0.0], [2.006, 2.846, 0.0], [-2.006, 2.846, 0.0], [-4.012, 4.398, 0.0], [-4.012, 10.09, 0.0], [0.0, 4.398, 0.0], [-4.012, 5.692, 2.006], [-2.006, 6.986, 2.006], [-8.024, 5.692, 2.006], [-6.018, 6.986, 2.006], [0.0, 5.692, 2.006], [2.006, 6.986, 2.006], [-2.006, 8.538, 4.012], [2.006, 2.846, 4.012], [-2.006, 2.846, 4.012], [-4.012, 4.398, 4.012], [-4.012, 10.09, 4.012], [0.0, 4.398, 4.012], [-4.012, 5.692, 6.018], [-2.006, 6.986, 6.018], [-8.024, 5.692, 6.018], [-6.018, 6.986, 6.018], [0.0, 5.692, 6.018], [2.006, 6.986, 6.018], [-3.952, 9.984, 7.938], [-3.982, 4.356, 7.992], [-0.021, 4.437, 8.034], [-6.054, 8.593, 7.953], [-1.983, 2.808, 8.111], [-1.926, 8.42, 8.174], [3.908, 5.707, 9.782], [-6.024, 6.927, 9.833], [-3.969, 5.667, 9.96], [0.151, 5.67, 10.076], [2.044, 7.088, 10.219], [-1.942, 6.972, 10.407], [-4.401, 10.194, 11.822], [0.239, 3.943, 11.84], [-5.764, 8.317, 11.688], [-4.215, 4.453, 11.949], [-0.466, 1.473, 12.682], [-1.836, 5.266, 12.847], [-2.364, 8.843, 12.749], [-4.972, 6.389, 13.144], [-4.877, 10.386, 14.33], [0.542, 3.932, 14.356], [-2.282, 2.794, 14.484], [-0.735, 7.496, 14.691], [-3.204, 6.788, 14.898], [-6.6, 5.594, 14.838], [-0.244, 1.617, 15.908], [-1.424, 5.087, 15.962], [-5.529, 8.056, 16.047], [-4.174, 4.32, 16.152], [1.227, 6.113, 16.223], [-2.819, 9.024, 16.013], [-4.781, 10.426, 17.63], [-2.138, 2.861, 17.607], [-3.567, 6.617, 17.741], [0.589, 3.75, 17.741], [-0.83, 7.589, 17.611], [-6.207, 5.705, 17.656], [1.183, 6.165, 19.239], [-4.149, 4.274, 19.188], [-5.492, 8.031, 19.201], [-1.469, 5.195, 19.154], [-2.825, 9.011, 19.171], [-0.156, 1.411, 19.225], [0.564, 3.795, 20.804], [-0.807, 7.584, 20.659], [-6.115, 5.725, 20.725], [-2.129, 2.84, 20.814], [-3.488, 6.599, 20.76], [-4.907, 10.384, 20.737]]}}], "notes_on_the_results": {"notes": ["in cells 1, 2 and 3 the two interfaces together are rich in the semiconductor's anions, as the search could choose among a face's endings and add atoms; a real contact with fewer to draw on could have another barrier", "in 1 of its 3 cells the two crystals have mixed, so the interface isn't abrupt: the barrier there is that of the mixed layer found, and not of the contact's own crystal and face, and the interface energy includes the heat of that reaction, as far as this thin cell and short search let it go", "the search could add or remove atoms at the chemical potentials given, as if from a reservoir, and the interface energy includes what that gained; had the two crystals been their only source, with pure elements left over or the alloy's proportions shifted, the same cells would give 0.73 J/m², or less if those elements reacted in turn"]}, "run_times": ["structure search with the learned potential PET-MAD, 3 runs (86 to 128 atoms): 307 to 644 s each on 16 vCPUs (AMD EPYC, Intel Xeon).", "r²SCAN relaxation in our DFT code, 3 runs (86 to 128 atoms): 108 to 214 s each on 16 vCPUs (AMD EPYC).", "r²SCAN single point in our DFT code (128 atoms): 576 s on 16 vCPUs (AMD EPYC).", "r²SCAN single point in our DFT code, 2 runs (86 to 126 atoms): 60 to 186 s each on 16 vCPUs (AMD EPYC, Intel Xeon)."]}